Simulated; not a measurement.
{"formula": "La3FeInS7", "space_group": "P6_3", "property": "a calculation that gave no result", "of": {"calculation": "a slab", "settings": {"faces": 3, "most_electrons": 3000, "hybrid_electrons": 1200, "states": true, "thickness": 12, "hybrid": true}, "face": "(1 1 -2 1)", "cut": "1 of 2"}, "method": {"name": "a slab, for the crystal as relaxed in r²SCAN", "program": "dft"}, "notes": ["Those differ slightly, which adds to the error of any difference between the runs, and can by itself fail a check.", "The remaining notes are on the crystal's structure and ground state.", "r²SCAN can choose the wrong magnetic order, or give one to a crystal that really has none."], "caution": "The crystal's structure or ground state is in some doubt; see the notes after the results.", "structure": {"cell": {"a": 10.179, "c": 6.337}, "sites": [["La", "6c", 0.1497, 0.3737, 0], ["Fe", "2a", 0, 0, 0.3109], ["In", "2b", "1/3", "2/3", 0.4275], ["S", "2b", "1/3", "2/3", 0.8067], ["S", "6c", 0.0829, 0.5683, 0.2613], ["S", "6c", 0.0939, 0.2268, 0.5722]], "relaxed_in": "r²SCAN", "starting_structure": "a measured one from the Crystallography Open Database"}, "ground_state": {"method": "r²SCAN", "program": "dft", "energy_above_hull_meV_per_atom": 13, "magnetic_order": "antiferromagnetic", "kind_of_order_is_decided_in_this_method": false}, "notes_on_the_results": {"notes": ["The slab of (1 1 -2 1) gave no values. A run needed more time or memory than it was given.", "The remaining notes are on the crystal's structure and ground state.", "The magnetic order is undecided, since the states that were compared may fill their orbitals differently.", "A distortion to a lower symmetry strains the crystal by up to 0.6% and shifts atoms by up to 0.04 Å, which is averaged out in the structure that is given.", "Without a U, the gap in r²SCAN of a compound with moments on an open d shell can be several times too narrow."]}, "run_times": {"this_calculation": ["The learned potential PET-OMat, first guess at the structure, which DFT may not use (48 atoms): 11 s on 4 vCPUs (Intel Xeon).", "The learned potential PET-OMat, screening and relaxations of candidate slabs, 7 runs: from 8 s (at most 96 atoms) to 9.5 min (at most 200 atoms, 7 faces) on 16 vCPUs, summing to 26 min.", "r²SCAN single point, 6 runs (spin-polarised, cell with vacuum): from 12 min (240 atoms, 4 k-points) to 69 min (192 atoms, 15 k-points) on 32 vCPUs, summing to 2.9 h.", "r²SCAN single point, 5 runs (48 atoms, spin-polarised): from 1.8 min (36 k-points) to 2.9 min (15 k-points, cell with vacuum) on 16 vCPUs (AMD EPYC), summing to 12 min.", "r²SCAN single point, out of memory, 2 runs (240 atoms, 16 k-points, spin-polarised, cell with vacuum): 24 to 25 s each on 16 vCPUs (AMD EPYC).", "r²SCAN relaxation in a fixed cell, 2 runs (48 atoms, 12 k-points, spin-polarised, cell with vacuum): 3.2 min (6 steps) and 3.9 min (5 steps) on 16 vCPUs (AMD EPYC).", "r²SCAN relaxation in a fixed cell (96 atoms, 12 k-points, spin-polarised, cell with vacuum, 6 steps): 4.1 h on 16 vCPUs (AMD EPYC).", "r²SCAN single point (96 atoms, 15 k-points, spin-polarised, cell with vacuum): 2.3 h on 16 vCPUs (AMD EPYC).", "r²SCAN single point (48 atoms, 195 k-points, spin-polarised): 54 min on 32 vCPUs (AMD EPYC).", "r²SCAN single point with band energies (96 atoms, 15 k-points, bands at 17 k-points, spin-polarised, cell with vacuum): 15 min on 16 vCPUs (AMD EPYC).", "r²SCAN single point with band energies (144 atoms, 24 k-points, bands at 14 k-points, spin-polarised, cell with vacuum): 29 min on 32 vCPUs (Intel Xeon).", "HSE06 single point with band energies (24 atoms, 12 k-points, bands at 1 k-point, spin-polarised): 80 s on 32 vCPUs (AMD EPYC).", "r²SCAN single point with band energies, 2 runs (24 atoms, bands at 1 k-point, spin-polarised): 35 s (12 k-points) and 71 s (45 k-points) on 16 vCPUs (AMD EPYC).", "r²SCAN single point, 6 runs (spin-polarised): from 62 s (48 atoms, 6 k-points, cell with vacuum) to 13 min (144 atoms, 6 k-points, cell with vacuum) on 16 vCPUs (AMD EPYC), summing to 33 min.", "r²SCAN single point, 4 runs (spin-polarised): from 7.9 min (48 atoms, 264 k-points) to 34 min (144 atoms, 24 k-points, cell with vacuum) on 32 vCPUs, summing to 86 min.", "HSE06 single point (48 atoms, 6 k-points, spin-polarised, cell with vacuum): 9.9 min on 16 vCPUs (AMD EPYC).", "HSE06 single point (96 atoms, 4 k-points, spin-polarised, cell with vacuum): 25 min on 32 vCPUs (Intel Xeon).", "r²SCAN relaxation in a fixed cell, with its SCF unconverged, 2 runs (96 atoms, 12 k-points, spin-polarised, cell with vacuum, 1 step): 6.6 to 12 h each on 16 vCPUs (AMD EPYC).", "r²SCAN relaxation in a fixed cell, out of memory (96 atoms, 12 k-points, spin-polarised, cell with vacuum): 10 s on 32 vCPUs (AMD EPYC).", "r²SCAN relaxation in a fixed cell (96 atoms, 6 k-points, spin-polarised, cell with vacuum, 7 steps): 9.6 min on 16 vCPUs (AMD EPYC).", "r²SCAN relaxation in a fixed cell, 2 runs (144 atoms, spin-polarised, cell with vacuum): 14 min (6 k-points, 8 steps) and 21 min (12 k-points, 5 steps) on 32 vCPUs.", "Together these used 649 vCPU-hours."]}}